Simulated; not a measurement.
{"formula": "Cd2Ru2O7", "space_group": "Fd-3m", "property": "effective masses", "method": {"name": "r²SCAN without spin–orbit coupling or phonons, as the bare bands' conductivity masses, averaged over each edge's carriers at 300 K", "program": "The DFT code and BoltzTraP2 26.3.1", "known_error": "We have no test on magnets or on bands as narrow as its holes', whose masses depend strongly on the functional, and whose real carriers often hop as small polarons."}, "notes": ["The distance to the next band is the least at one k-point, among the states within 0.1 eV of the edge.", "The masses are averaged over magnetic domains.", "The moments are held in their order, which a real crystal may have lost at 300 K. Another order, even of nearly the same energy, can halve or double a heavy mass.", "The remaining notes are on the crystal's structure and ground state.", "r²SCAN can choose the wrong magnetic order, or give one to a crystal that really has none."], "caution": "Some of these results are doubtful; see the notes after them.", "structure": {"origin_choice": 2, "cell": {"a": 10.135}, "sites": [["Cd", "16c", 0, 0, 0], ["Ru", "16d", 0.5, 0.5, 0.5], ["O", "8a", 0.125, 0.125, 0.125], ["O", "48f", 0.4301, 0.125, 0.125]], "relaxed_in": "r²SCAN", "starting_structure": "a calculated one from the Materials Project"}, "values": {"electron_mass_mₑ": 1.4, "electron_density_of_states_mass_mₑ": 3.0, "effective_density_of_conduction_states_at_300_K_per_cm3": 1.3e+20, "distance_to_the_next_conduction_band_of_its_spin_eV": 0.0, "hole_mass_mₑ": 3.1, "hole_density_of_states_mass_mₑ": 3.5, "effective_density_of_valence_states_at_300_K_per_cm3": 1.6e+20, "distance_to_the_next_valence_band_of_its_spin_eV": 0.0}, "ground_state": {"method": "r²SCAN", "program": "dft", "energy_above_hull_meV_per_atom": 0, "magnetic_order": "antiferromagnetic"}, "notes_on_the_results": {"notes": ["The gap of these bands, 0.48 eV, is well under HSE06's, 1.49, but HSE06 can overstate the gaps of such compounds, so either may be the nearer.", "The real crystal may be a metal, without these band edges.", "The magnetic cell is twice as large as the crystal's primitive cell. That folds the bands, so the next band can be the same one, brought from another wavevector.", "The remaining notes are on the crystal's structure and ground state.", "In its magnetic order, a distortion shifts atoms by up to 0.06 Å, which is averaged out in the structure that is given.", "Without a U, the gap in r²SCAN of a compound with moments on an open d shell can be several times too narrow.", "The ground state leaves out spin–orbit coupling, which is strong on Ru, and can change or remove the moments, and with them the order and any gap."]}, "run_times": {"this_property": ["r²SCAN single point with band energies, 9 runs (44 atoms, 72 k-points, spin-polarised): from 36 s (bands at 1 k-point) to 5.9 min (bands at 242 k-points) on 16 vCPUs (AMD EPYC), summing to 33 min.", "BoltzTraP2, band interpolation and Boltzmann transport (44 atoms, 24 bands, 389 irreducible k-points): 10 s on 4 vCPUs (Intel Xeon).", "Together these used 8.7 vCPU-hours."]}}